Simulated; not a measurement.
{"formula": "CaCu3Ga2", "space_group": "P6/mmm", "property": "plasma frequency and Fermi velocity", "method": {"name": "r²SCAN", "program": "The DFT code and BoltzTraP2 26.3.1", "known_error": "In our tests on 28 metals, its plasma frequencies missed the measured ones by 13% in the median and were mostly too high, most of all in the magnets Fe and FeSn, at 1.7 and 2.6 times the measured."}, "notes": ["BoltzTraP2 interpolated the bands from 1105 irreducible k-points. The sums over the Fermi surface are at 300 K, without spin–orbit coupling. The plasma frequency is Drude's, unscreened. All electrons are taken to have one mean free path λ, which isn't calculated. Correlations that make electrons heavier are left out."], "structure": {"cell": {"a": 5.261, "c": 3.985}, "sites": [["Ca", "1a", 0, 0, 0], ["Cu", "3g", 0.5, 0, 0.5], ["Ga", "2c", "1/3", "2/3", 0]], "relaxed_in": "r²SCAN", "starting_structure": "a calculated one from the Alexandria database"}, "values": {"plasma_frequency_eV": 5.68, "rms_fermi_velocity_1e5_m_per_s": 7.46, "resistivity_times_mean_free_path_1e-16_ohm_m2": 12.4, "lowest_plasma_frequency_eV": 5.01, "highest_plasma_frequency_eV": 6.82, "resistivity_times_mean_free_path_along_best_axis_1e-16_ohm_m2": 10.2, "resistivity_times_mean_free_path_along_worst_axis_1e-16_ohm_m2": 14.0}, "ground_state": {"method": "r²SCAN", "program": "dft", "energy_above_hull_meV_per_atom": 16, "magnetic_order": "none"}, "notes_on_the_results": {"notes": ["The plasma frequency is 5.01 eV in the ab plane and 6.82 along c, with a root mean square of 5.68. On their own k-mesh, these sums have 0.35 states per eV and atom at the Fermi level.", "The resistivity times λ is 14.0 × 10⁻¹⁶ Ω m² in the ab plane and 10.2 along c, with a harmonic mean of 12.4."]}, "run_times": {"this_property": ["r²SCAN single point with band energies, 5 runs (6 atoms, 640 k-points): from 8 s (bands at 189 k-points) to 28 s (bands at 320 k-points) on 4 vCPUs (AMD EPYC), summing to 92 s.", "r²SCAN single point with band energies, 2 runs (6 atoms, 640 k-points): 8 s (bands at 432 k-points) and 16 s (bands at 1,105 k-points) on 16 vCPUs (AMD EPYC).", "BoltzTraP2, band interpolation and Boltzmann transport, 4 runs (6 atoms, 5 bands): from 14 s (189 irreducible k-points) to 26 s (1,105 irreducible k-points) on 4 vCPUs (Intel Xeon), summing to 74 s.", "Together these used 17 vCPU-minutes."]}}